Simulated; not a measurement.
{"material": "amorphous In₇₀Sn₂₅Ge₅ oxide", "nominal_atomic_percent": {"Ge": 1.89, "In": 26.42, "O": 62.26, "Sn": 9.43}, "how_its_cells_were_made": "The learned potential PET-MAD-S 1.6 cooled 6 melts of about 98 atoms (starting temperature 3500 to 4100 K) at 77 to 270 K/ps, with its pressure corrected to DFT's, to 45% of their starting temperature, and then to 300 K in a few ps. VASP, in r²SCAN+rVV10 without spin, then relaxed each glass's atoms and volume at 0 K. Springs kept the hot anions from pairing. So fast a quench leaves more disorder than a real glass has, and the composition may really crystallise or unmix.", "cell": "Number 1 of 6. One cell's values scatter about the glass's.", "atoms_in_the_cell": {"Ge": 2, "In": 26, "O": 61, "Sn": 9}, "structure": {"method": "A learned potential's quench, last relaxed in r²SCAN+rVV10 by our DFT code.", "cubic_cell_side_angstrom": 10.934, "positions_angstrom": {"Ge": [[2.47, 10.78, 2.41], [6.53, 4.78, 7.33]], "In": [[2.03, 1.24, 9.93], [3.33, 3.8, 8.21], [5.75, 6.3, 10.28], [8.54, 8.46, 10.79], [5.81, 9.97, 1.8], [3.6, 3.11, 2.12], [0.83, 6.36, 6.51], [1.03, 5.3, 3.09], [10.72, 0.07, 6.0], [5.67, 9.13, 5.25], [10.05, 2.77, 3.79], [2.95, 9.81, 7.22], [3.86, 6.88, 7.48], [4.05, 4.46, 5.09], [8.69, 1.2, 9.02], [0.45, 8.42, 1.58], [2.88, 7.82, 3.9], [8.55, 9.45, 3.47], [8.43, 5.89, 4.97], [5.23, 1.59, 10.41], [3.55, 9.1, 10.54], [9.13, 5.66, 8.47], [8.63, 5.93, 2.07], [10.67, 3.5, 0.06], [2.73, 6.03, 0.36], [2.0, 1.99, 5.0]], "O": [[2.77, 5.25, 6.69], [1.15, 6.78, 4.61], [1.77, 9.48, 3.34], [7.07, 5.62, 8.78], [6.78, 8.11, 9.78], [1.27, 4.6, 0.94], [3.87, 5.6, 9.32], [10.87, 1.45, 10.15], [5.51, 3.52, 7.93], [10.4, 9.62, 10.69], [10.23, 10.03, 2.41], [6.86, 8.58, 6.89], [4.97, 10.57, 6.85], [8.75, 7.43, 3.65], [9.93, 4.85, 3.62], [6.56, 1.0, 8.63], [10.57, 2.24, 1.8], [6.01, 1.29, 1.82], [9.45, 3.54, 9.14], [4.38, 8.61, 8.56], [0.4, 3.39, 5.74], [3.78, 9.97, 1.56], [3.37, 2.08, 0.37], [6.53, 10.55, 3.92], [1.67, 7.91, 10.65], [4.33, 4.95, 1.36], [3.67, 2.66, 6.19], [10.73, 9.54, 7.51], [5.31, 8.26, 3.27], [3.13, 1.16, 3.32], [9.85, 7.15, 0.94], [1.52, 3.03, 8.85], [9.46, 6.9, 6.53], [0.16, 5.2, 8.02], [5.05, 3.21, 3.65], [4.37, 7.42, 0.54], [9.65, 7.63, 9.03], [6.35, 3.24, 10.78], [5.46, 5.77, 6.36], [2.14, 10.19, 9.22], [6.86, 6.45, 1.08], [9.04, 9.87, 5.47], [6.61, 1.92, 5.76], [0.17, 1.11, 4.27], [3.87, 1.67, 8.72], [8.86, 4.19, 0.91], [9.86, 1.49, 7.33], [1.85, 0.34, 6.33], [8.27, 10.02, 8.7], [8.1, 4.54, 6.58], [3.75, 8.37, 5.79], [5.31, 10.39, 10.41], [1.82, 7.83, 7.73], [7.71, 9.43, 1.52], [1.88, 6.98, 2.14], [3.98, 6.06, 3.85], [6.98, 5.36, 3.52], [1.46, 0.06, 0.99], [8.07, 2.33, 3.17], [2.29, 3.75, 3.71], [8.47, 1.07, 0.21]], "Sn": [[5.46, 6.29, 2.52], [5.25, 1.63, 7.15], [6.29, 1.67, 3.86], [10.85, 3.21, 7.65], [0.56, 8.72, 9.17], [8.89, 8.75, 7.19], [10.36, 0.44, 0.93], [7.63, 2.63, 1.18], [6.2, 9.69, 8.64]]}}, "density": {"method": "The volume that VASP's r²SCAN+rVV10 gave after the learned potential's quench.", "known_error": "It was 4% from the measured density (root mean square) in 45 oxide glasses and dense films.", "g_per_cm3": 6.57}, "thermal_conductivity": {"method": "Calculated by the harmonic theory of Allen and Feldman, in r²SCAN+rVV10 without spin, by our plane-wave PAW DFT code. That relaxed the cell's atoms again at its volume, to 0.003 eV/Å, and found its force constants by perturbation theory, at 500 eV and Γ. They were interpolated to 4×4×4 wavevectors, with the long-ranged forces of the Born charges. A mode's diffusivity sums its couplings to the others by the heat flux, and we gave that sum's delta function a Gaussian's standard deviation of 1 meV, which is four spacings of the lower half of the modes. The modes have Bose–Einstein statistics, and the structure is frozen at every temperature. Anharmonicity, the long free paths of sound waves, any electrons' heat and a film's interfaces are left out.", "known_error": "It usually reads low, and it failed its check on films. For about 55 bulk oxide glasses at room temperature, it gave a median 0.8 of the measured value, and 0.65 to 1.1 for eight in ten. About a quarter of those were measured as diffusivities, which we multiplied by our own heat capacities. For 19 oxide and nitride films the median was 0.8 too, but that range was 0.5 to 1.6, and it predicted the changes between one laboratory's films no better than assuming none. In–Zn and In–Ga–Zn oxides read 0.45 to 0.75, and no oxide of Hf or Zr could be checked. Other temperatures are nearly unchecked, and the cold values can be much lower still, as Si₃N₄'s was at 100 K.", "at_300_k_w_per_m_k": 0.753, "along_x_y_and_z_at_300_k_w_per_m_k": [0.747, 0.752, 0.76], "by_temperature_w_per_m_k": {"100 K": 0.431, "150 K": 0.562, "200 K": 0.651, "250 K": 0.711, "300 K": 0.753, "400 K": 0.803, "500 K": 0.83, "600 K": 0.846}}, "dielectric_response": {"method": "Perturbation theory in r²SCAN+rVV10 by our DFT code, on a shifted 2×2×2 mesh, with the ions' part from the harmonic modes at Γ. One soft mode can dominate that part in a cell.", "known_error": "These weren't themselves checked against measurements. In 356 oxide cells both constants were a median 2% above those of a method in VASP, whose static constant erred by about 25% against measured oxides. That one was 1.6 to 1.8 times too high for five of nine films with much La or Zr, and only 0.4 to 0.6 of the four highest measured constants, those of Nb₂O₅, SrTa₂O₆, LaLuO₃ and a bismuth borate.", "electronic_dielectric_constant": 4.31, "static_dielectric_constant": 14.2, "mean_born_charges_e": {"Ge": 3.29, "In": 3.29, "O": -2.09, "Sn": 3.96}}, "notes_on_the_results": {"remarks": ["2 of the 6 melts showed Bragg peaks at first, and ended amorphous only when cooled again, faster."]}, "run_times": ["r²SCAN+rVV10 relaxation, perturbation theory with a field and Allen–Feldman sums in our DFT code (98 atoms): 647 s on 16 vCPUs (AMD EPYC)."]}